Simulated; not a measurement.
{"series": "Responses to fields and strains: GaN with 20 Sc on cation sites, in a cell of 48 formula units, stress-free", "what_changes": "the dopants' arrangement", "about": "These values are gathered from the members' own records, and the series may have further members that aren't given here. A pair of members is compared in the methods that have both. The methods disagree on it if two put it in opposite orders, each by more than any stated margin, and it's otherwise too close to tell if one is within that margin. Signs are counted likewise. A percentage is null where the mean size is within the margin. Agreement between methods doesn't show that they're right.", "quantities": [{"quantity": "the wurtzite phase's static permittivity along c", "methods_and_checks": ["DFT, for one domain at 0 K, from structures that the learned potential PET-MAD proposed. Each functional has its own relaxations. Against measurements, the static permittivity of stress-free cells in r²SCAN+rVV10 had errors of +0 to +1% (2 values) in GaN."], "members": [{"member": "in quasi-random arrangement 1", "r²SCAN+rVV10": 13.78, "r²SCAN": 13.78, "PBEsol": 14.56, "LDA": 14.25, "HSE06": 13.27}, {"member": "in quasi-random arrangement 2", "r²SCAN+rVV10": 14.23, "r²SCAN": 14.17, "PBEsol": 15.05, "LDA": 14.81, "HSE06": 13.63}, {"member": "in quasi-random arrangement 3", "r²SCAN+rVV10": 14.34, "r²SCAN": 14.26, "PBEsol": 15.2, "LDA": 15.01, "HSE06": 13.7}, {"member": "in quasi-random arrangement 4", "r²SCAN+rVV10": 14.43, "r²SCAN": 14.35, "PBEsol": 15.22, "LDA": 14.98, "HSE06": 13.8}, {"member": "filling adjacent basal planes in turn", "r²SCAN+rVV10": 12.08, "r²SCAN": 12.16, "PBEsol": 12.92, "LDA": 12.56, "HSE06": 11.74}, {"member": "confined to every second basal plane", "r²SCAN+rVV10": 12.71, "r²SCAN": 12.75, "PBEsol": 13.61, "LDA": 13.29, "HSE06": 12.31}, {"member": "filling whole columns along c", "r²SCAN+rVV10": 13.49, "r²SCAN": 13.52, "PBEsol": 14.23, "LDA": 13.89, "HSE06": 13.03}], "agreement": {"margin": 0.05, "all methods": {"on_each_member's_sign": {"agree": 7, "disagree": 0}, "on_each_pair's_order": {"agree": 20, "disagree": 0, "too_close_to_tell": 1}}, "r²SCAN against r²SCAN+rVV10": {"on_each_member's_sign": {"agree": 7, "disagree": 0}, "on_each_pair's_order": {"agree": 21, "disagree": 0}, "mean_difference": -0.01, "mean_absolute_difference_as_percent_of_the_mean_size": 0.4, "mean_absolute_difference_in_changes_between_members_as_percent_of_their_mean_size": 7.3}, "PBEsol against r²SCAN+rVV10": {"on_each_member's_sign": {"agree": 7, "disagree": 0}, "on_each_pair's_order": {"agree": 20, "disagree": 0, "too_close_to_tell": 1}, "mean_difference": 0.819, "mean_absolute_difference_as_percent_of_the_mean_size": 6.0, "mean_absolute_difference_in_changes_between_members_as_percent_of_their_mean_size": 6.2}, "LDA against r²SCAN+rVV10": {"on_each_member's_sign": {"agree": 7, "disagree": 0}, "on_each_pair's_order": {"agree": 20, "disagree": 0, "too_close_to_tell": 1}, "mean_difference": 0.533, "mean_absolute_difference_as_percent_of_the_mean_size": 3.9, "mean_absolute_difference_in_changes_between_members_as_percent_of_their_mean_size": 10.2}, "HSE06 against r²SCAN+rVV10": {"on_each_member's_sign": {"agree": 7, "disagree": 0}, "on_each_pair's_order": {"agree": 21, "disagree": 0}, "mean_difference": -0.511, "mean_absolute_difference_as_percent_of_the_mean_size": 3.8, "mean_absolute_difference_in_changes_between_members_as_percent_of_their_mean_size": 13.6}}}, {"quantity": "the wurtzite phase's e33, in C/m²", "methods_and_checks": ["DFT, for one domain at 0 K, from structures that the learned potential PET-MAD proposed. Each functional has its own relaxations. This quantity wasn't checked against measurements in GaN."], "members": [{"member": "in quasi-random arrangement 1", "r²SCAN+rVV10": 1.99, "r²SCAN": 1.86, "PBEsol": 1.96, "LDA": 2.11, "HSE06": 1.87}, {"member": "in quasi-random arrangement 2", "r²SCAN+rVV10": 2.19, "r²SCAN": 2.03, "PBEsol": 2.17, "LDA": 2.36, "HSE06": 2.03}, {"member": "in quasi-random arrangement 3", "r²SCAN+rVV10": 2.31, "r²SCAN": 2.14, "PBEsol": 2.31, "LDA": 2.52, "HSE06": 2.14}, {"member": "in quasi-random arrangement 4", "r²SCAN+rVV10": 2.27, "r²SCAN": 2.11, "PBEsol": 2.24, "LDA": 2.43, "HSE06": 2.1}, {"member": "filling adjacent basal planes in turn", "r²SCAN+rVV10": 1.1, "r²SCAN": 1.03, "PBEsol": 1.09, "LDA": 1.15, "HSE06": 1.08}, {"member": "confined to every second basal plane", "r²SCAN+rVV10": 1.46, "r²SCAN": 1.36, "PBEsol": 1.44, "LDA": 1.53, "HSE06": 1.4}, {"member": "filling whole columns along c", "r²SCAN+rVV10": 1.97, "r²SCAN": 1.85, "PBEsol": 1.93, "LDA": 2.05, "HSE06": 1.86}], "agreement": {"margin": 0.015, "all methods": {"on_each_member's_sign": {"agree": 7, "disagree": 0}, "on_each_pair's_order": {"agree": 20, "disagree": 0, "too_close_to_tell": 1}}, "r²SCAN against r²SCAN+rVV10": {"on_each_member's_sign": {"agree": 7, "disagree": 0}, "on_each_pair's_order": {"agree": 20, "disagree": 0, "too_close_to_tell": 1}, "mean_difference": -0.13, "mean_absolute_difference_as_percent_of_the_mean_size": 6.8, "mean_absolute_difference_in_changes_between_members_as_percent_of_their_mean_size": 8.4}, "PBEsol against r²SCAN+rVV10": {"on_each_member's_sign": {"agree": 7, "disagree": 0}, "on_each_pair's_order": {"agree": 21, "disagree": 0}, "mean_difference": -0.0214, "mean_absolute_difference_as_percent_of_the_mean_size": 1.1, "mean_absolute_difference_in_changes_between_members_as_percent_of_their_mean_size": 3.1}, "LDA against r²SCAN+rVV10": {"on_each_member's_sign": {"agree": 7, "disagree": 0}, "on_each_pair's_order": {"agree": 21, "disagree": 0}, "mean_difference": 0.123, "mean_absolute_difference_as_percent_of_the_mean_size": 6.5, "mean_absolute_difference_in_changes_between_members_as_percent_of_their_mean_size": 13.9}, "HSE06 against r²SCAN+rVV10": {"on_each_member's_sign": {"agree": 7, "disagree": 0}, "on_each_pair's_order": {"agree": 20, "disagree": 0, "too_close_to_tell": 1}, "mean_difference": -0.116, "mean_absolute_difference_as_percent_of_the_mean_size": 6.1, "mean_absolute_difference_in_changes_between_members_as_percent_of_their_mean_size": 13.2}}}, {"quantity": "the wurtzite phase's d33 with its plane clamped, in pm/V", "methods_and_checks": ["DFT, for one domain at 0 K, from structures that the learned potential PET-MAD proposed. Each functional has its own relaxations. This quantity wasn't checked against measurements in GaN."], "members": [{"member": "in quasi-random arrangement 1", "r²SCAN+rVV10": 9.93, "r²SCAN": 9.07, "PBEsol": 10.27, "LDA": 10.75, "HSE06": 8.95}, {"member": "in quasi-random arrangement 2", "r²SCAN+rVV10": 11.53, "r²SCAN": 10.4, "PBEsol": 11.98, "LDA": 12.85, "HSE06": 10.16}, {"member": "in quasi-random arrangement 3", "r²SCAN+rVV10": 12.64, "r²SCAN": 11.37, "PBEsol": 13.38, "LDA": 14.48, "HSE06": 11.1}, {"member": "in quasi-random arrangement 4", "r²SCAN+rVV10": 12.27, "r²SCAN": 11.05, "PBEsol": 12.74, "LDA": 13.63, "HSE06": 10.8}, {"member": "filling adjacent basal planes in turn", "r²SCAN+rVV10": 4.15, "r²SCAN": 3.89, "PBEsol": 4.36, "LDA": 4.33, "HSE06": 4.03}, {"member": "confined to every second basal plane", "r²SCAN+rVV10": 6.3, "r²SCAN": 5.79, "PBEsol": 6.52, "LDA": 6.64, "HSE06": 5.88}, {"member": "filling whole columns along c", "r²SCAN+rVV10": 9.17, "r²SCAN": 8.54, "PBEsol": 9.47, "LDA": 9.64, "HSE06": 8.45}], "agreement": {"margin": 0.05, "all methods": {"on_each_member's_sign": {"agree": 7, "disagree": 0}, "on_each_pair's_order": {"agree": 21, "disagree": 0}}, "r²SCAN against r²SCAN+rVV10": {"on_each_member's_sign": {"agree": 7, "disagree": 0}, "on_each_pair's_order": {"agree": 21, "disagree": 0}, "mean_difference": -0.84, "mean_absolute_difference_as_percent_of_the_mean_size": 8.9, "mean_absolute_difference_in_changes_between_members_as_percent_of_their_mean_size": 12.4}, "PBEsol against r²SCAN+rVV10": {"on_each_member's_sign": {"agree": 7, "disagree": 0}, "on_each_pair's_order": {"agree": 21, "disagree": 0}, "mean_difference": 0.39, "mean_absolute_difference_as_percent_of_the_mean_size": 4.1, "mean_absolute_difference_in_changes_between_members_as_percent_of_their_mean_size": 5.6}, "LDA against r²SCAN+rVV10": {"on_each_member's_sign": {"agree": 7, "disagree": 0}, "on_each_pair's_order": {"agree": 21, "disagree": 0}, "mean_difference": 0.904, "mean_absolute_difference_as_percent_of_the_mean_size": 9.6, "mean_absolute_difference_in_changes_between_members_as_percent_of_their_mean_size": 19.8}, "HSE06 against r²SCAN+rVV10": {"on_each_member's_sign": {"agree": 7, "disagree": 0}, "on_each_pair's_order": {"agree": 21, "disagree": 0}, "mean_difference": -0.946, "mean_absolute_difference_as_percent_of_the_mean_size": 10.0, "mean_absolute_difference_in_changes_between_members_as_percent_of_their_mean_size": 17.6}}}, {"quantity": "the wurtzite phase's thickness coupling kt², in %", "methods_and_checks": ["DFT, for one domain at 0 K, from structures that the learned potential PET-MAD proposed. Each functional has its own relaxations. This quantity wasn't checked against measurements in GaN."], "members": [{"member": "in quasi-random arrangement 1", "r²SCAN+rVV10": 13.9, "r²SCAN": 12.1, "PBEsol": 13.5, "LDA": 15.2, "HSE06": 12.4}, {"member": "in quasi-random arrangement 2", "r²SCAN+rVV10": 16.7, "r²SCAN": 14.4, "PBEsol": 16.3, "LDA": 18.8, "HSE06": 14.6}, {"member": "in quasi-random arrangement 3", "r²SCAN+rVV10": 18.7, "r²SCAN": 16.2, "PBEsol": 18.7, "LDA": 21.5, "HSE06": 16.4}, {"member": "in quasi-random arrangement 4", "r²SCAN+rVV10": 17.9, "r²SCAN": 15.5, "PBEsol": 17.5, "LDA": 20.0, "HSE06": 15.7}, {"member": "filling adjacent basal planes in turn", "r²SCAN+rVV10": 4.1, "r²SCAN": 3.6, "PBEsol": 4.0, "LDA": 4.3, "HSE06": 4.0}, {"member": "confined to every second basal plane", "r²SCAN+rVV10": 7.6, "r²SCAN": 6.5, "PBEsol": 7.2, "LDA": 8.0, "HSE06": 7.0}, {"member": "filling whole columns along c", "r²SCAN+rVV10": 13.1, "r²SCAN": 11.7, "PBEsol": 12.7, "LDA": 13.9, "HSE06": 12.0}], "agreement": {"margin": 0.15, "all methods": {"on_each_member's_sign": {"agree": 7, "disagree": 0}, "on_each_pair's_order": {"agree": 21, "disagree": 0}}, "r²SCAN against r²SCAN+rVV10": {"on_each_member's_sign": {"agree": 7, "disagree": 0}, "on_each_pair's_order": {"agree": 21, "disagree": 0}, "mean_difference": -1.71, "mean_absolute_difference_as_percent_of_the_mean_size": 13.0, "mean_absolute_difference_in_changes_between_members_as_percent_of_their_mean_size": 14.0}, "PBEsol against r²SCAN+rVV10": {"on_each_member's_sign": {"agree": 7, "disagree": 0}, "on_each_pair's_order": {"agree": 21, "disagree": 0}, "mean_difference": -0.3, "mean_absolute_difference_as_percent_of_the_mean_size": 2.3, "mean_absolute_difference_in_changes_between_members_as_percent_of_their_mean_size": 2.6}, "LDA against r²SCAN+rVV10": {"on_each_member's_sign": {"agree": 7, "disagree": 0}, "on_each_pair's_order": {"agree": 21, "disagree": 0}, "mean_difference": 1.39, "mean_absolute_difference_as_percent_of_the_mean_size": 10.5, "mean_absolute_difference_in_changes_between_members_as_percent_of_their_mean_size": 18.4}, "HSE06 against r²SCAN+rVV10": {"on_each_member's_sign": {"agree": 7, "disagree": 0}, "on_each_pair's_order": {"agree": 21, "disagree": 0}, "mean_difference": -1.41, "mean_absolute_difference_as_percent_of_the_mean_size": 10.8, "mean_absolute_difference_in_changes_between_members_as_percent_of_their_mean_size": 15.9}}}, {"quantity": "the wurtzite phase's C33, in GPa", "methods_and_checks": ["DFT, for one domain at 0 K, from structures that the learned potential PET-MAD proposed. Each functional has its own relaxations. Against measurements, the stiffness of stress-free cells in r²SCAN+rVV10 had errors of −2 to +5% (5 values) in GaN."], "members": [{"member": "in quasi-random arrangement 1", "r²SCAN+rVV10": 201.0, "r²SCAN": 205.0, "PBEsol": 191.0, "LDA": 196.0, "HSE06": 209.0}, {"member": "in quasi-random arrangement 2", "r²SCAN+rVV10": 190.0, "r²SCAN": 196.0, "PBEsol": 181.0, "LDA": 183.0, "HSE06": 200.0}, {"member": "in quasi-random arrangement 3", "r²SCAN+rVV10": 183.0, "r²SCAN": 189.0, "PBEsol": 172.0, "LDA": 174.0, "HSE06": 193.0}, {"member": "in quasi-random arrangement 4", "r²SCAN+rVV10": 185.0, "r²SCAN": 191.0, "PBEsol": 176.0, "LDA": 179.0, "HSE06": 195.0}, {"member": "filling adjacent basal planes in turn", "r²SCAN+rVV10": 265.0, "r²SCAN": 264.0, "PBEsol": 251.0, "LDA": 266.0, "HSE06": 267.0}, {"member": "confined to every second basal plane", "r²SCAN+rVV10": 232.0, "r²SCAN": 234.0, "PBEsol": 220.0, "LDA": 231.0, "HSE06": 237.0}, {"member": "filling whole columns along c", "r²SCAN+rVV10": 215.0, "r²SCAN": 217.0, "PBEsol": 204.0, "LDA": 213.0, "HSE06": 220.0}], "agreement": {"margin": 1.5, "all methods": {"on_each_member's_sign": {"agree": 7, "disagree": 0}, "on_each_pair's_order": {"agree": 21, "disagree": 0}}, "r²SCAN against r²SCAN+rVV10": {"on_each_member's_sign": {"agree": 7, "disagree": 0}, "on_each_pair's_order": {"agree": 21, "disagree": 0}, "mean_difference": 3.57, "mean_absolute_difference_as_percent_of_the_mean_size": 1.8, "mean_absolute_difference_in_changes_between_members_as_percent_of_their_mean_size": 9.0}, "PBEsol against r²SCAN+rVV10": {"on_each_member's_sign": {"agree": 7, "disagree": 0}, "on_each_pair's_order": {"agree": 21, "disagree": 0}, "mean_difference": -10.9, "mean_absolute_difference_as_percent_of_the_mean_size": 5.2, "mean_absolute_difference_in_changes_between_members_as_percent_of_their_mean_size": 6.0}, "LDA against r²SCAN+rVV10": {"on_each_member's_sign": {"agree": 7, "disagree": 0}, "on_each_pair's_order": {"agree": 21, "disagree": 0}, "mean_difference": -4.14, "mean_absolute_difference_as_percent_of_the_mean_size": 2.1, "mean_absolute_difference_in_changes_between_members_as_percent_of_their_mean_size": 12.6}, "HSE06 against r²SCAN+rVV10": {"on_each_member's_sign": {"agree": 7, "disagree": 0}, "on_each_pair's_order": {"agree": 21, "disagree": 0}, "mean_difference": 7.14, "mean_absolute_difference_as_percent_of_the_mean_size": 3.4, "mean_absolute_difference_in_changes_between_members_as_percent_of_their_mean_size": 10.7}}}]}